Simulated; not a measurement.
{"formula": "V3O2F6", "space_group": "P-1", "property": "effective masses", "method": {"name": "r²SCAN+U without spin–orbit coupling or phonons, as the bare bands' conductivity masses, averaged over each edge's carriers at 300 K", "program": "The DFT code and BoltzTraP2 26.3.1"}, "notes": ["A carrier's mass is the harmonic mean over directions.", "The distance to the next band is the least at one k-point, among the states within 0.1 eV of the edge.", "A density-of-states mass is that of one band with both spins which would hold as many carriers.", "The moments are held in their order, which a real crystal may have lost at 300 K. Another order, even of nearly the same energy, can halve or double a heavy mass.", "These masses can depend strongly on the U, and with the same U two codes differed by a quarter in one of our tests. Real carriers in such a crystal may hop as small polarons, which are left out.", "Coordinates of k are in the reciprocal axes of the conventional cell.", "The remaining notes are on the crystal's structure and ground state.", "In our tests on five chlorides and bromides, the gap in r²SCAN with a U was up to 1.5 eV too narrow. We have tested no fluoride, whose gap may be several eV too narrow.", "r²SCAN+U can choose the wrong magnetic order, or give one to a crystal that really has none."], "caution": "Some of these results are doubtful; see the notes after them.", "values": {"electron_mass_mₑ": 8.0, "electron_masses_by_direction_mₑ": {"at 22° from a": 4.0, "at 19° from [1−10]": 9.4, "at 5° from the normal to the ab plane": 48}, "electron_density_of_states_mass_mₑ": 4.7, "effective_density_of_conduction_states_at_300_K_per_cm3": 2.6e+20, "conduction_bottom_at": "zone-boundary point k = (0.5, 0.5, 0.5)", "distance_to_the_next_conduction_band_of_its_spin_eV": 0.02, "distance_to_the_conduction_bottom_of_the_other_spin_eV": 1.07, "hole_mass_mₑ": 8.0, "hole_masses_by_direction_mₑ": {"at 7° from [1−10]": 4.6, "at 7° from [110]": 9.0, "at 8° from the normal to the ab plane": 22}, "hole_density_of_states_mass_mₑ": 7.7, "effective_density_of_valence_states_at_300_K_per_cm3": 5.4e+20, "valence_top_at": "near k = (−0.46, 0.15, 0.03)", "distance_to_the_next_valence_band_of_its_spin_eV": 0.03, "distance_to_the_valence_top_of_the_other_spin_eV": 2.42}, "structure": {"cell": {"a": 4.663, "b": 5.412, "c": 10.187, "alpha": 83.27, "beta": 89.55, "gamma": 90.01}, "sites": [["V", "1a", 0, 0, 0], ["V", "1f", 0.5, 0, 0.5], ["V", "2i", 0.0152, 0.762, 0.743], ["V", "2i", 0.4748, 0.7724, 0.247], ["O", "2i", 0.1988, 0.96, 0.1773], ["O", "2i", 0.3162, 0.979, 0.6761], ["F", "2i", 0.1616, 0.7223, 0.9237], ["F", "2i", 0.1836, 0.2006, 0.4239], ["F", "2i", 0.2274, 0.4676, 0.6974], ["F", "2i", 0.2902, 0.4695, 0.194], ["F", "2i", 0.312, 0.1951, 0.9217], ["F", "2i", 0.323, 0.7146, 0.421]], "relaxed_in": "r²SCAN+U (U = 1 eV on V)", "starting_structure": "a calculated one from the Materials Project"}, "ground_state": {"method": "r²SCAN+U", "program": "dft", "energy_above_hull_meV_per_atom": 25, "magnetic_order": "ferromagnetic"}, "notes_on_the_results": {"notes": ["HSE06 puts the valence top at zone-boundary point k = (0, 0.5, 0.5), so the holes' masses may differ from these.", "The gap of these bands, 0.86 eV, is well under HSE06's, 2.15, but HSE06 can overstate the gaps of such compounds, so either may be the nearer."], "on_the_method": {"known_error": "We have no test on magnets or on bands as narrow as its electrons' and holes', whose masses depend strongly on the functional and the U, and whose real carriers often hop as small polarons."}}, "run_times": {"this_property": ["r²SCAN+U single point with band energies, 6 runs (22 atoms, 192 k-points, spin-polarised): from 33 s (bands at 1 k-point) to 97 s (bands at 320 k-points) on 16 vCPUs (AMD EPYC), summing to 6.5 min.", "BoltzTraP2, band interpolation and Boltzmann transport (22 atoms, 11 bands, 446 irreducible k-points): 10 s on 4 vCPUs (Intel Xeon).", "Together these used 1.7 vCPU-hours."]}}